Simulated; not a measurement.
{"formula": "CaSeO4", "space_group": "P2_1/c", "property": "relaxed structure and formation energy", "method": {"name": "r²SCAN", "program": "dft", "known_error": "On oxides and halides in our tests, it missed measured formation enthalpies by 0.07 eV per atom and volumes by 1% on average. Its competing phases and elements may have used any of our builds. Put on one zero, their energies agreed within 0.13 meV per atom in nine of ten, but about one magnetic run in fifty ended in another state."}, "notes": ["A learned potential took the relaxation's first steps, and DFT finished it. No distortion of lower symmetry was looked for, except any that an order of spins or orbitals brings, so the crystal may be unstable against one.", "The hull is built from a list of measured and predicted phases of these elements, in the same method. Most of those were relaxed by a learned potential and then loosely by DFT, which in a few left the potential's cell as it was.", "A label such as O1 counts that element's sites, in the structure's order.", "A crystal with this formula and space group has been made, but this one began from another, predicted structure, and needn't have the same arrangement of atoms.", "The formation energy is relative to fcc Ca, trigonal Se and O₂ molecules.", "The gap in r²SCAN is typically 20 to 30% too narrow, by our tests."], "structure": {"cell": {"a": 6.901, "b": 6.005, "c": 9.687, "beta": 121.35}, "sites": [["Ca", "4e", 0.1967, 0.1382, 0.3628], ["Se", "4e", 0.2308, 0.7012, 0.5545], ["O", "4e", 0.0026, 0.6875, 0.8949], ["O", "4e", 0.1754, 0.687, 0.7001], ["O", "4e", 0.2953, 0.0402, 0.0143], ["O", "4e", 0.4317, 0.6151, 0.0958]], "relaxed_in": "r²SCAN", "before_relaxation": {"source": "a calculated one from the Alexandria database", "space_group": "P2_1/c", "cell": {"a": 7.07, "b": 6.04, "c": 9.965, "beta": 121.04}, "sites": [["Ca", "4e", 0.2006, 0.1363, 0.3592], ["Se", "4e", 0.2302, 0.6988, 0.5492], ["O", "4e", 0.0099, 0.6869, 0.8894], ["O", "4e", 0.1688, 0.6849, 0.6903], ["O", "4e", 0.2983, 0.046, 0.0132], ["O", "4e", 0.4298, 0.6148, 0.092]]}}, "values": {"formation_energy_eV_per_atom": -1.784, "energy_above_hull_meV_per_atom": 31, "cohesive_energy_eV_per_atom": 4.45, "band_gap_eV": 4.72, "gap_is_direct": false, "least_direct_gap_eV": 4.87, "density_g_per_cm3": 3.55, "volume_Å3_per_atom": 14.28, "magnetic_order": "none", "dimensions_of_bonding": 3, "is_polar": false, "nearest_neighbours_Å": {"Se–O": 1.62, "Ca–O": 2.3}, "neighbours": {"Ca": "7 O at 2.30 to 2.54 Å [1 more O at 3.29 Å]", "Se": "4 O at 1.62 to 1.67 Å [SeO₄ tetrahedron, angles 103 to 112°]", "O1": "1 Se at 1.67 Å and 2 Ca at 2.38 and 2.48 Å", "O2": "1 Se at 1.64 Å and 2 Ca at 2.47 and 2.54 Å", "O3": "1 Se at 1.62 Å and 1 Ca at 2.30 Å", "O4": "1 Se at 1.65 Å and 2 Ca at 2.38 and 2.50 Å"}, "shortest_distances_of_other_pairs_Å": {"Ca–Ca": 3.87}, "lowest_mixture_of_other_formulas": [{"formula": "CaSeO3", "space_group": "P2_1/c", "share_of_atoms": 0.833, "formation_energy_eV_per_atom": -2.038, "structure_is_from": "the Materials Project"}, {"formula": "O2", "space_group": "C2/m", "share_of_atoms": 0.167, "formation_energy_eV_per_atom": -0.028, "structure_is_from": "the Materials Project"}], "energy_above_that_mixture_meV_per_atom": -81}, "measured": ["Measured on CaSeO4 (tetragonal, I41/a): density 3.93 g/cm³.", "Measured on CaSeO4 (phase not stated): formation enthalpy -1120 kJ/mol.", "Measured on CaSeO4 (phase not stated): formation enthalpy -1112.1 kJ/mol, or -1.9211 eV/atom (powder, 298 K, solution calorimetry).", "Measured on CaSeO4 (phase not stated): formation enthalpy -265.25 kcal/mol (298 K)."], "notes_on_the_results": {"notes": ["Through its 7 O, Ca shares edges with 3 Ca and 1 Se, and corners with 5 Se. Through its 4 O, Se shares an edge with 1 Ca, and corners with 5 Ca.", "The crystal lies 31 meV per atom above another structure of this formula, one from the Materials Project in space group Cmce. That structure has a formation energy of −1.815 eV per atom and 13.8 Å³ per atom, and is listed with 24 atoms in its primitive cell. On its own mesh of k-points, that structure's gap is 4.5 eV in r²SCAN. The Materials Project or the COD lists a sample in that space group.", "No moments survive from a start with parallel spins.", "The band gap is indirect, from the zone-boundary point k = (0.5, 0, 0) to Γ. The least direct gap lies at Γ. Here k is in the reciprocal axes of the conventional cell."]}, "run_times": {"relaxation_and_ground_state": ["The learned potential PET-MAD, first guess at the structure, which DFT may not use (24 atoms): 19 s on 4 vCPUs (AMD EPYC).", "r²SCAN single point, 2 runs (24 atoms): 16 s (36 k-points, spin-polarised) and 23 s (120 k-points) on 16 vCPUs (Intel Xeon).", "r²SCAN relaxation (24 atoms, 36 k-points, 6 steps): 19 s on 16 vCPUs (Intel Xeon).", "r²SCAN single point with band energies, 2 runs (24 atoms, 36 k-points): 9 s (bands at 20 k-points) and 23 s (bands at 84 k-points) on 16 vCPUs (Intel Xeon).", "r²SCAN single point with band energies (24 atoms, 36 k-points, bands at 10 k-points): 25 s on 4 vCPUs (Intel Xeon).", "Together these used 27 vCPU-minutes."]}}